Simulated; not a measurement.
{"film": "amorphous InGaZnO₄ of low density (4.75 g/cm³)", "defect": "an oxygen vacancy", "method": "Plane-wave PAW DFT in VASP 6.6.1, with the potentials In_d, Ga_d_GW, Zn, O and H, at 450 eV, in a periodic amorphous cell of about 72 metal atoms, made self-consistent at the one k-point (¼, ¼, ¼). Each run begins with a rough one in PBEsol, which in a charged cell gives a BRMIX warning, as it starts from neutral atoms. Every run is a single point at a structure that r²SCAN relaxed in our DFT code, in a cell that a learned potential had quenched. A defect's structure is a minimum from a search about one site. It needn't be the lowest there, nor its charge the stable one. The cell has one defect for about 100 O, and a uniform background cancels any charge. Its O are matched to the perfect film's by the least movement, which also names any vacant site, and a distance from the defect is from the nearest of that site and its H. r²SCAN and LAK are meta-GGAs, and HSE06 is a screened hybrid. A shift is a core electron's binding energy, as XPS sees it, less its element's mean in the perfect cell. An initial-state shift has no hole, and is that of the depth of r²SCAN's 1s level, for the metals too. A shift with the hole comes from the cost in total energy of taking an electron from one atom's O 1s, In 3d, Ga 2p or Zn 2p shell and out of the cell, while the valence electrons relax, without spin, and the atoms and the other core electrons are held. That cost less the 1s level's depth is set against its mean over eight O, or two atoms of that metal, drawn at random from the perfect cell, and the difference is added to the initial-state shift. A defect's cell is aligned with the perfect one on the levels of the half of the atoms that lie furthest from the defect. The atoms described are any hydroxyl's O, the nearest metal to any H on metal and, where electrons are trapped, the nearby metal or pair of metals whose spheres gain most s electrons in r²SCAN. Beside an H, those must also match the metals that hold the electrons in our DFT code. If that leaves no O or no metal, the most changed one is added, which is that within 4 Å whose 1s level the defect moves most, up or down. In, Ga and Zn count as bonded to O within 2.65, 2.35 and 2.5 Å, and to H within 2.45, 2.2 and 2.25, and H to O within 1.3.", "film's_making": "The film is modelled by 8 cubic, periodic and stoichiometric cells of 168 atoms, with no surface and no hydrogen of their own. A learned potential cooled each from a melt, at 10 K/ps from 1,900 to 700 K, in a swollen box that it then released, which left it less dense, with wider voids. r²SCAN relaxed the cells to zero pressure, though a cube keeps a shear stress of about 1 GPa, and aged them: it put a vacancy (neutral, and +2) or a proton at each O, or a hydride beside each metal atom, relaxed, undid that and relaxed again, and kept any form that was over 0.04 eV lower with no O–O or metal–metal bond. A wider search can still find lower ones. A sputtered or ALD film isn't made so, and its structure may differ.", "known_errors": "An initial-state shift can have the wrong sign beside a defect: in our first 450 or so defects, r²SCAN's hole added 0.4 to 1.0 eV at a hydroxyl, and took 0.3 to 1.0 eV from a metal with trapped electrons, 0.2 ± 0.1 from a hydride's metal and 0.1 ± 0.2 from an O beside a vacancy. Beside a charged defect that was alone, with no free carriers, the shifts would be roughly 0.2 eV higher for each positive charge and lower for each negative one, which can be 100% of them, and that isn't added. The few drawn atoms leave the zero of the shifts with a hole unsure by about 0.04 eV, or 8% of a shift of 0.5 eV. In five defects' cells, a cutoff of 600 eV or four k-points moved r²SCAN's shifts by at most 0.01 eV, or 2% of their mean size. Between gases, such shifts were within about 5% of those of PySCF with all electrons, though each metal had only two or three gases. No larger cell was tried, and no second code has repeated a film.", "lab_check": "Against hydroxyls' measured O 1s shifts in eight crystalline hydroxides and oxyhydroxides, r²SCAN's were 14% (0.16 eV) off on average, mostly too small, which passes our bar of 25%. LAK's and HSE06's were 12% off. In amorphous InGaZnO₄, ZnGa₂O₄ and ZnAl₂O₄, seven separations of O 1s from a metal's line, less the same in that metal's own oxide, were 92% (0.23 eV) off in r²SCAN, which misses that bar, though the sources themselves scatter by 0.1 to 0.3 eV. The shifts of metal–metal bonds in GaSe and InSe had the right sign and were 33% too small, but are too few for a test. No shift at a vacancy or a hydride was checked.", "series": "XPS shifts: oxygen vacancies in amorphous InGaZnO₄ of low density (4.75 g/cm³)", "cell": {"name": "cell 4, site 78", "atoms_with_no_defect": "In24 Ga24 Zn24 O96", "side_Å": 13.71, "film's_density_g/cm³": 4.75}, "charge": "0", "metals_about_the_vacant_site_in_the_perfect_film": "InGaZn", "atoms_within_4_Å_of_the_defect_or_described_below,_by_their_numbers_in_this_cell,_xyz_in_Å": "the vacant site: 0.00 0.00 0.00; Ga 33: 0.78 -0.97 -0.77; In 6: -1.74 -0.67 0.36; Zn 59: 1.54 1.02 1.27; O 77: 2.26 0.10 -0.18; O 135: 0.15 2.15 1.81; O 143: 1.01 -2.63 0.06; O 121: -2.18 -1.11 -1.75; O 80: 1.16 -1.12 -2.58; O 116: -2.50 1.04 1.38; O 85: -1.17 -1.93 2.20; Ga 38: -1.54 2.66 1.29; Ga 36: 2.76 1.37 -1.40; O 139: 1.81 2.84 -0.85; Ga 29: 0.00 -3.13 1.50; O 156: -1.27 3.54 -0.30; O 72: -3.35 -2.05 0.61", "about_this_form": ["In r²SCAN this form's highest filled level lies 0.3 to 0.7 eV under the conduction edge. "], "atoms": [{"line": "O 1s of atom 77", "is": "the most changed O within 4 Å", "neighbours_(and_how_many_O_each_metal_has)": "Ga at 1.83 Å (4 O), Zn at 1.86 Å (3 O), Ga at 1.92 Å (3 O)", "from_the_defect_Å": 2.27, "in_the_perfect_film": "Ga at 1.81 Å (4 O), Ga at 1.89 Å (4 O), Zn at 2.04 Å (4 O)", "moved_from_there_Å": 0.39, "initial-state_shift_in_r²SCAN_eV": 0.31, "of_which_the_change_from_the_perfect_film_eV": 0.66, "shift_with_the_hole_eV": {"r²SCAN": 0.2, "LAK": 0.15, "HSE06": 0.17}}, {"line": "In 3d of atom 6", "is": "a metal with a share of the trapped electrons", "neighbours": "O at 2.14, 2.14, 2.20 and 2.31 Å; nearest metal Ga at 2.78 Å", "from_the_defect_Å": 1.9, "in_the_perfect_film": "O at 2.07, 2.11, 2.12, 2.14 and 2.22 Å; nearest metal Ga at 3.27 Å", "moved_from_there_Å": 0.19, "s_electrons_gained_in_r²SCAN": 0.1, "initial-state_shift_in_r²SCAN_eV": -0.37, "of_which_the_change_from_the_perfect_film_eV": 0.35, "shift_with_the_hole_eV": {"r²SCAN": -0.98, "LAK": -0.97, "HSE06": -1.09}}, {"line": "Ga 2p of atom 33", "is": "a metal with a share of the trapped electrons", "neighbours": "O at 1.85, 1.87 and 1.92 Å; nearest metal In at 2.78 Å", "from_the_defect_Å": 1.47, "in_the_perfect_film": "O at 1.83, 1.84, 1.85 and 1.89 Å; nearest metal Zn at 2.80 Å", "moved_from_there_Å": 0.5, "s_electrons_gained_in_r²SCAN": 0.07, "initial-state_shift_in_r²SCAN_eV": -0.14, "of_which_the_change_from_the_perfect_film_eV": 0.43, "shift_with_the_hole_eV": {"r²SCAN": -0.81, "LAK": -0.84, "HSE06": -0.9}}], "other_atoms_within_4_Å": {"columns": "the atom (and its neighbours), its distance from the defect in Å, its initial-state shift in r²SCAN, and the change in that from the perfect film, in eV", "rows": ["Zn 59 (3 O, was 4 O) 2.24 0.51 1.07", "O 135 (Ga2Zn) 2.82 -0.26 0.50", "O 143 (Ga2Zn) 2.82 -0.39 -0.11", "O 121 (InGaZn) 3.01 -0.75 -0.15", "O 80 (Ga2Zn) 3.04 -0.58 -0.08", "O 116 (In2Ga) 3.04 -0.34 -0.03", "O 85 (In2Ga) 3.16 -0.49 -0.07", "Ga 38 (4 O) 3.33 -0.22 0.10", "Ga 36 (4 O) 3.39 0.21 0.23", "O 139 (InGaZn) 3.47 0.13 -0.02", "Ga 29 (4 O) 3.47 -0.20 -0.09", "O 156 (Ga2Zn) 3.78 0.12 -0.03", "O 72 (In3) 3.98 -0.75 -0.06"]}, "initial-state_shifts_in_r²SCAN_of_the_cell's_95_O": {"mean_change_from_the_perfect_film_of_the_10_within_4_Å_eV": 0.06, "greatest_eV": {"here": 0.97, "at_the_same_sites_in_the_perfect_film": 0.94}, "number_over_+0.8_eV": {"here": 2, "at_the_same_sites_in_the_perfect_film": 2}}, "mean_seconds_for_one_hole_on_16_vCPUs,_with_the_last_two_starting_from_r²SCAN's_orbitals": {"the start in PBEsol": 263, "r²SCAN": 438, "LAK": 534, "HSE06": 2332}, "run_times": ["r²SCAN ground state, with core levels and field gradients, in VASP, 2 runs (167 to 168 atoms): 566 to 647 s each on 16 vCPUs (AMD EPYC, Intel Xeon).", "single points with a core hole in r²SCAN, then LAK, then HSE06, in VASP, 3 runs (167 atoms): 2,705 to 4,093 s each on 16 vCPUs (AMD EPYC, Intel Xeon).", "LAK ground state, with core levels and field gradients, in VASP (167 atoms): 795 s on 16 vCPUs (AMD EPYC).", "HSE06 ground state, with core levels and field gradients, in VASP (167 atoms): 3,376 s on 16 vCPUs (AMD EPYC)."]}